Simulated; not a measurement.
{"formula": "Pt2InAl", "space_group": "P6_3/mmc", "property": "optical response and colour of a metal", "method": {"name": "r²SCAN", "program": "dft", "known_error": "In our tests on 21 metals, its reflectance near 633 nm missed the measured one by 4 percentage points in the median, but by 19 to 28 in copper, TiN and AuAl₂, and in an earlier test by 38 in VN."}, "notes": ["The spectrum is that of independent particles, without local fields or spin–orbit coupling. The free electrons' damping isn't calculated, but taken as 0.1 eV. The transitions between bands are smeared by 0.1 eV, and their lifetimes, which would smooth peaks and dips, are left out.", "A reflectance is a flat surface's at normal incidence, and the colour is that of its mirror reflection in daylight. They and ε are means over polarisations. The film is free-standing and has that mean ε, and the sunlight is AM1.5G. The sphere is far smaller than the wavelength, and a value for a range is a mean over photon energy.", "The lowest plasmon is taken as the first energy at which ε₁ rises through zero with an ε₂ under 2, or under 5 if that zero is sharp. The strongest peak of energy loss can lie far higher. Over 8 eV ε₁ often grazes zero, so the plasmon can be many eV wide, and another zero could have counted. Its energy hasn't been tested against measurement."], "structure": {"cell": {"a": 4.146, "c": 9.221}, "sites": [["Pt", "4f", "1/3", "2/3", 0.5929], ["In", "2c", "1/3", "2/3", 0.25], ["Al", "2a", 0, 0, 0]], "relaxed_in": "r²SCAN", "starting_structure": "a calculated one from the Alexandria database"}, "values": {"unscreened_plasma_energy_of_free_electrons_eV": 5.78, "least_unscreened_plasma_energy_over_polarisations_eV": 4.77, "polarisation_of_plasmon_and_onset": "across c", "lowest_plasmon_eV": 15.57, "interband_onset_eV": null, "reflectance_percent": {"450 nm": 52, "550 nm": 52, "633 nm": 57, "650 nm": 57}, "permittivity_at_633_nm": {"ε1": 0.79, "ε2": 20}, "interband_ε2": {"0.5 eV": 20, "0.75 eV": 22, "1 eV": 11, "1.25 eV": 15, "1.5 eV": 19, "2 eV": 19, "3 eV": 15, "5 eV": 8.3}, "colour_CIELAB": {"L*": 78, "a*": 3, "b*": 1, "C*": 3}, "sunlight_absorbed_by_an_opaque_piece_percent": 41, "daylight_through_a_10_nm_film_percent": 24, "width_of_hyperbolic_range_eV": 0.0, "absorption_of_a_small_sphere_in_water_um2_per_um3": {"400 to 700 nm": 16, "700 to 1350 nm": 6.2}, "mean_interband_ε2_from_800_to_2500_nm": 17}, "ground_state": {"method": "r²SCAN", "program": "dft", "energy_above_hull_meV_per_atom": 75, "magnetic_order": "none"}, "notes_on_the_results": {"notes": ["The free electrons' plasma energy is 5.78 eV (6.2 across c and 4.8 along c). The plasmon is given for light polarised across c, where the crystal conducts best. That polarisation's ε₁ first rises through zero at 4.01 eV, but with an ε₂ of 6.3 that is too damped to count as a plasmon. The lowest zero that is sharp, or has little loss, is the plasmon at 15.57 eV.", "Up to 8 eV, the mean ε₂ of the transitions between bands has local peaks of 20 at 1.8 eV and 9.1 at 5.2 eV. For light polarised across c, the ε₂ of the transitions between bands is already over 1 at 0.3 eV, the lowest energy that is looked at, so no onset is given. A clear window, in which it stays under 1 just above the plasmon, is looked for only where the plasmon lies under 5 eV.", "At 633 nm, by axis, ε is −5.6 + 16i across c and 14 + 28i along c. Depending on the polarisation, it reflects 58% across c and 54% along c, a contrast of 3 points by the unrounded values.", "Between 0.5 and 5 eV, a small sphere of it in water absorbs with its most prominent peak at 4.03 eV, where its cross-section for each volume is 64 μm² per μm³ and ε is −2.6 + 4.8i for the polarisation that absorbs most. The sphere's plasmon needs ε₁ near −3.5 and a small ε₂.", "From 1.19 eV to 2.47 eV, ε₁ is negative for one polarisation and positive for another, and that is the widest of several such stretches. But to count as hyperbolic it has to be larger in size than ε₂ in both, and no such range is 0.05 eV wide. Within that stretch it comes nearest at 1.84 eV, where ε is −6.9 + 18i across c and 18 + 25i along c."]}, "run_times": {"this_property": ["r²SCAN single point with independent-particle optics (8 atoms, 605 k-points, 116 bands, k·p interpolation between the k-points): 76 s on 4 vCPUs (AMD EPYC)."]}}